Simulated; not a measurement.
{"formula": "Zr5O2N5", "space_group": "C2/m", "property": "electric field gradients and quadrupole couplings", "method": {"name": "r²SCAN", "program": "dft", "known_error": "In our tests on 74 crystals, 83 quadrupole couplings of various elements lay typically 10% from the measured ones, and within 25% four times in five, though small ones can be far off."}, "notes": ["The gradients are for atoms at rest. Vzz is the tensor's principal value of largest size. A coupling is the size of eQVzz/h, for the isotope's tabulated quadrupole moment Q (Stone, IAEA, INDC(NDS)-0833, 2021). A site's number counts its element's sites in the structure's order."], "caution": "Some of these results are doubtful; see the notes after them.", "structure": {"cell": {"a": 10.513, "b": 3.095, "c": 9.174, "beta": 105.72}, "sites": [["Zr", "2a", 0, 0, 0], ["Zr", "4i", 0.1126, 0, 0.4232], ["Zr", "4i", 0.2979, 0, 0.1912], ["O", "4i", 0.0456, 0, 0.7878], ["N", "2d", 0, 0.5, 0.5], ["N", "4i", 0.2631, 0, 0.6466], ["N", "4i", 0.3434, 0, 0.9463]], "relaxed_in": "r²SCAN", "starting_structure": "a calculated one from the Materials Project"}, "values": {"sites": {"Zr1": {"Vzz_1e21_V_per_m2": 8.02, "asymmetry": 0.53, "isotope": "91Zr", "quadrupole_coupling_size_MHz": 34.1, "highest_NQR_line_MHz": 9.76}, "Zr2": {"Vzz_1e21_V_per_m2": 7.82, "asymmetry": 0.19, "isotope": "91Zr", "quadrupole_coupling_size_MHz": 33.3, "highest_NQR_line_MHz": 9.92}, "Zr3": {"Vzz_1e21_V_per_m2": -8.89, "asymmetry": 0.46, "isotope": "91Zr", "quadrupole_coupling_size_MHz": 37.8, "highest_NQR_line_MHz": 10.9}, "O": {"Vzz_1e21_V_per_m2": -2.62, "asymmetry": 0.4, "isotope": "17O", "quadrupole_coupling_size_MHz": 1.62, "highest_NQR_line_MHz": 0.473}, "N1": {"Vzz_1e21_V_per_m2": 2.81, "asymmetry": 0.04, "Vzz_axis": "at 88° to its shortest bond (to Zr)", "isotope": "14N", "quadrupole_coupling_size_MHz": 1.39, "highest_NQR_line_MHz": 1.05}, "N2": {"Vzz_1e21_V_per_m2": -1.26, "asymmetry": 0.36, "Vzz_axis": "at 23° to its shortest bond (to Zr)", "isotope": "14N", "quadrupole_coupling_size_MHz": 0.622, "highest_NQR_line_MHz": 0.522}, "N3": {"Vzz_1e21_V_per_m2": -0.42, "asymmetry": 0.91, "Vzz_axis": "at 73° to its shortest bond (to Zr)", "isotope": "14N", "quadrupole_coupling_size_MHz": 0.208, "highest_NQR_line_MHz": 0.203}}}, "ground_state": {"method": "r²SCAN", "program": "dft", "energy_above_hull_meV_per_atom": 58, "magnetic_order": "none"}, "notes_on_the_results": {"notes": ["By Löwdin's projections, N1's p orbital along the axis of Vzz holds 1.38 electrons, and the two across it 1.44 each on average; N2's p orbital along the axis of Vzz holds 1.47 electrons, and the two across it 1.41 each on average; N3's p orbital along the axis of Vzz holds 1.43 electrons, and the two across it 1.41 each on average. These counts move charge from anions to cations, so they compare only between sites with like neighbours, and to about 0.03 electron. In our tests an imbalance of under 0.2 electron followed the gradient poorly.", "At Zr1, Zr2, Zr3 and O, a coarser mesh of k-points may change the gradient by up to a quarter, or by 0.04 × 10²¹ V/m² where it is small.", "Where the asymmetry is near 1, Vzz's sign and axis say little.", "The remaining notes are on the crystal's structure and ground state.", "The crystal's relaxation began in space group Cm with 12 atoms in the primitive cell, and ended within 0.03 Å of the higher symmetry of space group C2/m.", "Learned potentials relaxed some other structures of this formula and put them higher, and DFT didn't calculate them, so one may still be lower."]}, "run_times": {"this_property": ["r²SCAN single point with electric field gradients, 2 runs (12 atoms): 9 s (750 k-points) and 15 s (1,440 k-points) on 16 vCPUs (AMD EPYC).", "r²SCAN single point (12 atoms, 750 k-points): 12 s on 16 vCPUs (AMD EPYC).", "Together these used 9.6 vCPU-minutes."]}}